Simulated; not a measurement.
{"formula": "LiIn2VCl5", "space_group": "Cmc2_1", "property": "Bader charges", "method": {"name": "r²SCAN+U+rVV10 (U = 1 eV on V), with Bader's analysis of the density", "program": "our DFT code", "known_error": "In our tests on over 100 crystals, our DFT code's and VASP's mean charges of an element differed by 0.01 e in the median, and by about 0.3 e at most, in perchlorates, where our DFT code's match a calculation with all the electrons."}, "notes": ["Sites are numbered by element in the order of the structure's list, and are given only where an element's atoms differ by 0.05 e or more.", "A Bader charge is not an oxidation state: in a salt it's usually smaller, and in an alloy it also counts how the atoms share the space.", "Our own script averages the atoms' charges, and gives any maximum of the density on a bond between two like atoms of a non-metal or metalloid to those atoms.", "The remaining notes are on the crystal's structure and ground state.", "In our tests on five chlorides and bromides, the gap in r²SCAN with a U was up to 1.5 eV too narrow.", "r²SCAN+U+rVV10 can choose the wrong magnetic order, or give one to a crystal that really has none."], "caution": "The crystal's structure or ground state is in some doubt; see the notes after the results.", "values": {"mean_charges_e": {"Li": 0.9, "In": 0.8, "V": 1.44, "Cl": -0.79}, "charges_of_unlike_sites_e": {"Cl1": -0.8, "Cl2": -0.76, "Cl3": -0.79, "Cl4": -0.76, "Cl5": -0.83}, "mean_basin_volumes_Å3": {"Li": 3.5, "In": 28.6, "V": 11.7, "Cl": 30.2}}, "structure": {"cell": {"a": 3.781, "b": 17.667, "c": 13.37}, "sites": [["Li", "4a", 0, 0.0593, 0], ["In", "4a", 0, 0.3684, 0.1398], ["In", "4a", 0, 0.3968, 0.7776], ["V", "4a", 0, 0.2915, 0.4277], ["Cl", "4a", 0, -0.0026, 0.1505], ["Cl", "4a", 0, 0.1507, 0.4508], ["Cl", "4a", 0, 0.1903, 0.0523], ["Cl", "4a", 0, 0.2222, 0.8057], ["Cl", "4a", 0, 0.4344, 0.3986]], "relaxed_in": "r²SCAN+U+rVV10 (U = 1 eV on V)", "starting_structure": "a calculated one from the Alexandria database"}, "ground_state": {"method": "r²SCAN+U+rVV10", "program": "our DFT code", "energy_above_hull_meV_per_atom": 41, "magnetic_order": "ferromagnetic", "kind_of_order_is_decided_in_this_method": false}, "notes_on_the_results": {"notes": ["The remaining notes are on the crystal's structure and ground state.", "The magnetic order is undecided, since the lowest states are too close to rank with confidence.", "The gap depends on the order: in r²SCAN+U+rVV10 and on the same k-points, another state, with opposed spins and no net moment, has a gap that is 0.11 eV wider."]}, "run_times": {"this_property": ["Our DFT code, r²SCAN+U+rVV10 single point with Bader charges (18 atoms, 120 k-points, spin-polarised): 93 s on 16 vCPUs (Intel Xeon)."]}}